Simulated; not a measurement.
{"formula": "TlPuCl5", "space_group": "C2/c", "property": "refractive index and optical absorption", "method": {"name": "r²SCAN+rVV10 by independent particles, moved to HSE06's gap, without excitons, local fields, phonons or spin–orbit coupling", "program": "dft", "known_error": "We have no test on magnets, and in our tests on 54 other crystals with direct gaps over 1.2 eV, it missed the refractive index measured below the gap by 3% on average."}, "notes": ["Spin–orbit coupling, which is left out, splits a partly filled f shell, and may change the gap and this spectrum markedly.", "The onsets share the error of HSE06's gap. We have no test on such magnets, and in our tests on four magnetic dioxides of actinides HSE06 missed the measured gap by 0.3 eV on average.", "Coordinates of k are in the reciprocal axes of the conventional cell.", "The remaining notes are on the crystal's structure and ground state.", "A partly filled 5f shell has several states in r²SCAN, and a calculation can end in one that is up to 0.1 eV per atom above the lowest, with another gap and another ranking of the magnetic orders.", "r²SCAN puts the filled 5f levels of plutonium too high and the empty ones too low, so the real gap may be much wider than r²SCAN's, as it was by 1.5 to 2 eV in our tests of three dioxides.", "r²SCAN+rVV10 can choose the wrong magnetic order, or give one to a crystal that really has none."], "caution": "Some of these results are doubtful; see the notes after them.", "structure": {"cell": {"a": 11.45, "b": 7.21, "c": 10.912, "beta": 114.46}, "sites": [["Tl", "4e", 0, 0.4995, 0.25], ["Pu", "4a", 0, 0, 0], ["Cl", "4e", 0, 0.0307, 0.25], ["Cl", "8f", 0.118, 0.3109, 1.0364], ["Cl", "8f", 0.204, 0.1841, 0.6225]], "relaxed_in": "r²SCAN+rVV10", "starting_structure": "a calculated one from the Alexandria database"}, "values": {"refractive_index_at_long_wavelengths": 1.96, "electronic_permittivity": 3.84, "refractive_index_at_589_nm": 2.06, "refractive_index_at_589_nm_by_polarisation": {"at 25° from a": 1.99, "at 50° from c": 2.09, "along b": 2.11}, "birefringence_at_long_wavelengths": 0.092, "birefringence_at_589_nm": 0.121, "abbe_number": null, "onset_of_direct_absorption_at_1_per_μm_eV": 2.33, "onset_above_band_gap_eV": 0.13, "onset_of_direct_absorption_at_10_per_μm_eV": 4.66, "direct_absorption_at_589_nm_per_μm": 0, "efficiency_of_an_ideal_solar_cell_0.5_μm_thick_by_direct_absorption_percent": 14.0}, "ground_state": {"method": "r²SCAN+rVV10", "program": "dft", "energy_above_hull_meV_per_atom": 56, "magnetic_order": "ferromagnetic", "kind_of_order_is_decided_in_this_method": false}, "notes_on_the_results": {"notes": ["Every transition is moved up by 1.29 eV, which makes the least direct gap 2.23 eV, as in HSE06. The band gap in HSE06 is 2.20 eV, and without phonons nothing is absorbed between the two.", "The transition across r²SCAN+rVV10's least direct gap, at the zone-boundary point k = (1, 0, 0), is forbidden or nearly so: its Kane energy 2|p|²/m is under 0.01 eV. No transition at that point up to 3.0 eV higher has a mean Kane energy of 1 eV.", "Some polarisation reaches 1 per μm at 2.30 eV, and at 2.63 eV all of them do, a spread of 0.33 eV. The first polarisation lies along b and the last perpendicular to the bc plane, 90° apart.", "Up to 9 eV, the mean ε₂, smoothed by 0.1 eV, has peaks of 0.86 at 3.1 eV and 5.0 at 7.8 eV.", "The mean index rises by 0.1083 from 656 to 486 nm, for an Abbe number of 9.8, which doesn't count, since the crystal absorbs at or near those wavelengths.", "Sunlight (AM1.5G) offers 10.7 mA/cm² above the band gap of 2.20 eV, of which a film 500 nm thick on a mirror, with no reflection at its front, absorbs 8.0. With only the radiative loss of a perfect absorber with that gap, a film's efficiency would be 14.0%. That is as uncertain as the absorption near the edge.", "The shift exceeds the gap that it corrects, so the strength of the absorption near the edge is uncertain. Where that absorption is strong, the index is uncertain too, even at long wavelengths. In a magnet one shift for all transitions is crude, and those within an ion's own shell, which colour many such crystals, are missing. With Tl and Pu, spin–orbit coupling could lower the edge by anything from almost nothing to about 1.2 eV, and no value from this spectrum is corrected for that. If p, d or f levels of Tl and Pu form a band edge, spin–orbit coupling mixes them, which can brighten a weak or forbidden transition, though not one that parity forbids, and can shrink the spread between polarisations. r²SCAN+rVV10 misplaces the f levels of Pu, so the transitions from or to them are unreliable.", "The remaining notes are on the crystal's structure and ground state.", "The crystal's relaxation moved far from the starting structure.", "The ground state's moments on plutonium are the spins alone, without the orbital moments that spin–orbit coupling brings. The real moments on plutonium, and their order, may be quite different, or they may vanish.", "The magnetic order is undecided, since the lowest states are too close to rank with confidence.", "The gap depends on the order: in r²SCAN+rVV10 and on the same k-points, another state, with opposed spins and no net moment, has a gap that is 0.07 eV wider."]}, "run_times": {"this_property": ["HSE06 single point with band energies, 2 runs (14 atoms, 18 k-points, bands at 4 k-points, spin-polarised): 7.9 to 11 min each on 16 vCPUs (Intel Xeon).", "PBEsol+U single point, 2 runs (14 atoms, 9 k-points, spin-polarised): 22 to 35 s each on 4 vCPUs (Intel Xeon).", "PBEsol+U search for the lowest filling of the orbitals (14 atoms, 9 k-points, spin-polarised, light settings): 1.8 min on 4 vCPUs (Intel Xeon).", "r²SCAN+rVV10 single point with independent-particle optics, 2 runs (14 atoms, 120 k-points, spin-polarised): 1.7 min (1 k-point for the optics, 47 empty bands) and 14 min (97 empty bands, k·p interpolation between the k-points) on 16 vCPUs.", "Together these used 9.2 vCPU-hours."]}}